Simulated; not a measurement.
{"property": "capture of carriers at a defect's level", "host": "wurtzite GaN", "formula": "GaN", "space_group": "P6_3mc", "defect": "Be on a site of Ga next to Fe on a site of Ga", "symbol": "Be_Ga–Fe_Ga", "level": "(0/-1)", "series": ["Capture at the levels of Be_Ga–Fe_Ga in wurtzite GaN", "Capture at the (0/-1) level of Be_Ga in wurtzite GaN, alone and with a neighbouring defect", "Capture at the (0/-1) level of Fe_Ga in wurtzite GaN, alone and with a neighbouring defect"], "method": "Every value is calculated by DFT, and not measured, in our plane-wave PAW DFT code. Each is under its method's name: the screened hybrid HSE06; DD-r²SCAN, which is r²SCAN with a share of 1/ε∞ = 0.184 of unscreened exact exchange; the middle-range hybrid HISS; or plain r²SCAN, whose gap is too narrow. The cell has 156 sites, on r²SCAN's lattice, with one mean-value k-point and smooth cutoffs centred on 480 eV (HSE06 and HISS) and 510 eV (DD-r²SCAN and r²SCAN). Each charge's start came from a search of many sites, shapes and spins in r²SCAN and HSE06, on an earlier build. HSE06 relaxed those starts. To find two states that a downhill path joins, one charge's structure is then given the other charge and relaxed. Each method relaxed both states at those spins, and followed each along the line through the minima, with closed shells kept unpolarised. Lower electronic states were searched for at both minima's structures, and not at the other points. The points take a looser SCF tolerance than the default, which moved a test's energy by under 0.2 meV. Where the carrier leaves its orbital on the defect, the difference of the two curves is extended as a straight line. Levels have Kumagai and Oba's correction (Phys. Rev. B 89, 195205), and count from that method's own band edges. The ions beyond the cell are added, as a second vibration that a point charge displaces, to the relaxation energies, Huang–Rhys factors, light, barriers and cross-sections. Cross-sections follow Alkauskas, Yan and Van de Walle (Phys. Rev. B 90, 075202), on each method's anharmonic curves. All take HSE06's electron–phonon coupling with the bands within 26 meV of the edge, uncorrected for the cell's charge, and a point charge's Sommerfeld factor at HSE06's harmonic mean mass. That analysis is by our own code. There is no spin–orbit coupling, dispersion term, vibrational entropy or narrowing of the gap by vibrations.", "lab_check": {"result": "This kind missed most of the marks that were set before it was compared with measurements. Only its levels passed. The figures are HSE06's, mostly for Si, Ge and GaN, and no gate oxide or silicon nitride was checked.", "levels": "Passed in HSE06 and DD-r²SCAN, and missed in the other two. 55 of 57 were found, and missed by 0.13 eV on average (10% of the gap), and by up to 0.67. DD-r²SCAN's missed by 0.13, HISS's by 0.18 and r²SCAN's by 0.28. Differences within a host missed by 0.14 eV, which is 90% of their mean size, though those over 0.2 eV had the right sign in 93% of pairs. The only three in oxides (Ga₂O₃ and ZnO) were all about 0.4 eV too shallow (34 to 71% of their depth). HSE06's gaps of GaN and AlN are 8% too narrow, and the other hybrids' 5 to 16% too wide. Oxides' gaps may be further off.", "relaxation_energies": "Missed. 20 were too large by 0.17 eV on average (53% of the measured mean), as an offset and not a factor, and the other hybrids' were larger still. In GaN about 0.07 eV of that comes from how the measured ones are defined. Changes within a host were good to 28%, and those over 0.1 eV had the right sign in 96% of pairs. Ten phonon energies were 37% too low, largely as they leave out the ions beyond the cell.", "light": "Missed. All 16 energies were too low, by 0.45 eV on average (17%; DD-r²SCAN's missed by 12% and HISS's by 11%) and by up to 1.3 in ZnO, though changes over 0.2 eV within a host all had the right sign. Ten widths in GaN were within 11% on average, but their order was unreliable.", "cross_sections": "Missed badly. 30 of 44 got a value. The 16 that release under three times their relaxation energy were off by a median factor of 10, and by up to 10⁵. The other 14 were off by a median factor of about 6,000, and by up to 10¹⁰ or more, nearly all too low, as were all 7 at attractive centres.", "barriers": "Missed. The cross-sections' own had a value for only 11, which missed by 0.02 eV on average, or as much as their size. Of the 16 classical barriers on the curves, 8 were under 0.1 eV, and the rest were 0.12 to 2.3 eV. So a high barrier or a small cross-section here doesn't show that the real capture is slow."}, "known_error": "A random sample, of 69 levels of 25 defects, was repeated in HSE06 in a cell about twice as large, at one k-point. In gaps over 2 eV the levels moved by 0.3% of the gap on average, the relaxation energies by 1.5% of their mean and the barriers by 5% of theirs. In narrower gaps those were 1.3%, 7% and 27%, the last mostly in a few cases. Cross-sections typically moved under twofold, but at worst by over 10⁵ (in Ge). By the later, fuller set of those repeats, about one in nine distances between the minima, and one in seven Huang–Rhys factors, moved by 10% or more. Searching 26 crossings in all coordinates changed their barriers by about 20% of their mean, and lowered 5 by over 0.1 eV. In a small cell, VASP's HSE06 repeated 172 sums of the two relaxation energies to 0.3% of their mean in the wider gaps, and to 0.5% in the narrower. In one more it ended in another electronic state, and was 55% higher. A barrier that rests on an extended curve is rough. Searching 61 defects again, with three times the random moves, found a lower state at 7 of their 183 stable charges (4%).", "definitions": "Q is the mass-weighted distance along the straight line from the higher charge's minimum (x = 0) to the lower's (x = 1). A charge's relaxation energy is its energy at the other's structure above its own minimum. Its phonon energy is from the cell's curvature along Q about that minimum, and its Huang–Rhys factor counts the phonons in its relaxation. A barrier on the curves is the least classical energy at which the two states meet, with the carrier at its band's edge. Tunnelling or a crossing off the line can make a real activation energy far lower, and a repulsive centre's field adds to it. Marcus's is (released − λ)²/4λ, for the mean relaxation energy λ, where the two are within twofold. A capture is inverted if it releases more than the final charge's relaxation energy. Light's energies are vertical ones, between the level and that band's edge. They're given where they lie in the gap and both charges keep the carrier on the defect, and don't show that it glows. A width is at half height, for a Gaussian. It takes one vibration along the line for all those in the cell, and so is narrower than they would give wherever soft and stiff ones both take part. A cross-section is for direct capture by many phonons alone, into one final structure, and is the coefficient over √(3kT/m), with the density-of-states mass. It leaves out capture through excited or hydrogen-like states, other vibrations, Auger capture and light, so a real one can be far larger. The carrier is taken to be in its band, though many oxides trap holes by themselves. A host's atom between the sites, with an empty site beside it, has sometimes just swung aside by about 1 Å, with its bonds whole. A small v is a vacancy.", "notes_with_values_in_HSE06_unless_they_name_another_method": ["Some of these results are doubtful; see the notes after them."], "band_gap_eV": {"HSE06": 3.21, "DD-r²SCAN": 3.69, "HISS": 4.06, "r²SCAN": 2.36}, "level_above_valence_band_eV": {"HSE06": 0.63, "DD-r²SCAN": 0.88, "HISS": 0.99, "r²SCAN": 0.48}, "distance_between_the_minima_u½Å": {"HSE06": 2.38, "DD-r²SCAN": 2.56, "HISS": 2.79, "r²SCAN": 1.78}, "longest_move_of_an_atom_Å": {"HSE06": 0.38, "DD-r²SCAN": 0.41, "HISS": 0.43, "r²SCAN": 0.26}, "part_of_each_relaxation_energy_from_ions_beyond_the_cell_eV": 0.14, "states": [{"charge": 0, "net_spin_μB": 4, "structure_in_HSE06": "One Be lies 0.39 Å from a 4-fold site of Ga, with 3 N at 1.72 to 1.73 Å. One Fe lies on a 4-fold site of Ga, with 4 N at 1.86 to 1.96 Å. Those two atoms are 3.48 Å apart.", "relaxation_is_a_rough_one_from_an_extended_curve_in": "HSE06, DD-r²SCAN and r²SCAN", "relaxation_energy_eV": {"HSE06": 0.53, "DD-r²SCAN": 0.74, "HISS": 0.84, "r²SCAN": 0.36}, "phonon_energy_meV": {"HSE06": 31, "DD-r²SCAN": 33, "HISS": 36, "r²SCAN": 29}, "Huang_Rhys_factor": {"HSE06": 14.0, "DD-r²SCAN": 19.0, "HISS": 21.0, "r²SCAN": 9.3}}, {"charge": -1, "net_spin_μB": 5, "structure_in_HSE06": "One Be lies on a 4-fold site of Ga, with 4 N at 1.82 to 1.84 Å. One Fe lies on a 4-fold site of Ga, with 4 N at 1.95 to 1.99 Å. Those two atoms are 3.13 Å apart.", "relaxation_energy_eV": {"HSE06": 0.9, "DD-r²SCAN": 0.95, "HISS": 1.05, "r²SCAN": 0.74}, "phonon_energy_meV": {"HSE06": 49, "DD-r²SCAN": 48, "HISS": 47, "r²SCAN": 50}, "Huang_Rhys_factor": {"HSE06": 17.0, "DD-r²SCAN": 18.0, "HISS": 21.0, "r²SCAN": 13.0}}], "electron_capture": {"reaction": "Be_Ga–Fe_Ga(0) + e⁻ → Be_Ga–Fe_Ga(-1)", "centre": "neutral", "energy_released_eV": {"HSE06": 2.58, "DD-r²SCAN": 2.81, "HISS": 3.06, "r²SCAN": 1.89}, "barrier_on_the_curves_eV": {"HISS": "over 2.5"}, "Marcus's_barrier_eV": {"HSE06": 1.23, "DD-r²SCAN": 1.14, "HISS": 1.19}, "emitted_light_eV": {"HSE06": 1.68, "DD-r²SCAN": 1.86, "HISS": 2.02, "r²SCAN": 1.15}, "its_width_at_0_K_eV": {"HSE06": 0.41, "DD-r²SCAN": 0.41, "HISS": 0.41, "r²SCAN": 0.45}, "absorbed_light_that_frees_the_carrier_eV": {"HISS": 3.9}, "direct_multiphonon_cross_section_at_300_K_cm²": {"HSE06": "under 1e-24", "DD-r²SCAN": "under 1e-24", "HISS": "under 1e-24", "r²SCAN": 3.6e-21}, "in_HSE06": {"coupling_eV_per_u½Å": 0.0087, "coupling_taken_at": "Be_Ga–Fe_Ga(0)", "Sommerfeld_factor_at_300_K": 1.0}}, "hole_capture": {"reaction": "Be_Ga–Fe_Ga(-1) + h⁺ → Be_Ga–Fe_Ga(0)", "centre": "attractive", "energy_released_eV": {"HSE06": 0.63, "DD-r²SCAN": 0.88, "HISS": 0.99, "r²SCAN": 0.48}, "barrier_rests_on_an_extended_curve_in": "HSE06, DD-r²SCAN, HISS and r²SCAN", "barrier_on_the_curves_eV": {"HSE06": 0.01, "DD-r²SCAN": 0.01, "HISS": 0.0, "r²SCAN": 0.01}, "Marcus's_barrier_eV": {"HSE06": 0.0, "DD-r²SCAN": 0.0, "HISS": 0.0}, "emitted_light_eV": {"HISS": 0.16}, "absorbed_light_that_frees_the_carrier_eV": {"HSE06": 1.53, "DD-r²SCAN": 1.83, "HISS": 2.04, "r²SCAN": 1.21}, "doubts_on_the_cross_section": "A value over 3.2e-14 cm² passes what s-wave scattering allows at 300 K, so it only shows that the capture is very fast.", "direct_multiphonon_cross_section_at_300_K_cm²": {"HSE06": 4.4e-13, "DD-r²SCAN": 4.2e-13, "HISS": 6.1e-13, "r²SCAN": 2.5e-13}, "its_range_among_the_hybrids_in_decades": 0.2, "in_HSE06": {"coupling_eV_per_u½Å": 0.045, "coupling_taken_at": "Be_Ga–Fe_Ga(0)", "Sommerfeld_factor_at_300_K": 12.0, "coefficient_at_300_K_cm³_per_s": 4.4e-06, "cross_section_cm²": {"150 K": 8.8e-13, "450 K": 2.9e-13}, "its_activation_energy_near_300_K_eV": -0.03}}, "agreement_between_methods": {"the_level_lies": {"in the gap's lower half": "HSE06, DD-r²SCAN, HISS and r²SCAN"}, "the_lower_barrier_on_the_curves_is": {"the hole's": "HSE06, DD-r²SCAN, HISS and r²SCAN"}, "the_electron's_capture_is": {"inverted": "HSE06, DD-r²SCAN, HISS and r²SCAN"}, "the_hole's_capture_is": {"inverted": "HSE06, DD-r²SCAN, HISS and r²SCAN"}, "range_of_λ_among_the_hybrids_as_percent_of_its_mean": 28}, "atoms_in_HSE06": {"orbital_that_takes_the_carrier": "By Löwdin's projections at x = 0.5 and one k-point, which can make like atoms differ, it has 46% on N4 (mostly p), 10% on Fe1 (mostly d), 7% on N6 (mostly p) and 6% on N7 (mostly p), and 4% on the half of the atoms that is furthest from the defect.", "bonds_and_near_distances_that_change_most_Å_from_0_to_-1": ["N4–Be1 2.543 → 1.836", "N1–Be1 1.716 → 1.827", "N2–Be1 1.716 → 1.825", "N3–Be1 1.728 → 1.834", "N4–Fe1 1.861 → 1.950", "N6–Fe1 1.955 → 1.986"], "columns": "atom | place at x = 0, in Å from the defect's middle | move to x = 1, in Å | moments at x = 0 and 1, in μB | Bader charges likewise", "nearest_atoms": ["Be1 | -0.95 0.55 1.35 | 0.31 -0.18 -0.11 | -0.01 0.01 | 1.72 1.72", "Fe1 | 0.95 -0.55 -1.35 | -0.01 0.01 0.05 | 3.82 4.05 | 1.61 1.60", "N1 | -0.66 2.09 0.65 | 0.03 0.00 -0.01 | -0.01 0.00 | -1.85 -1.80", "N2 | -2.13 -0.47 0.65 | 0.01 -0.03 -0.01 | -0.01 0.00 | -1.85 -1.80", "N3 | -0.65 0.38 3.05 | 0.02 -0.01 0.03 | -0.02 0.01 | -1.84 -1.80", "N4 | 1.12 -0.65 0.50 | -0.26 0.15 0.15 | -0.36 0.18 | -1.32 -1.77", "N5 | -0.62 0.36 -2.02 | -0.02 0.01 0.00 | 0.14 0.15 | -1.65 -1.67", "N6 | 2.56 0.36 -1.99 | 0.01 0.00 -0.01 | 0.13 0.14 | -1.64 -1.68", "N7 | 0.96 -2.40 -1.99 | 0.00 -0.01 -0.01 | 0.13 0.14 | -1.64 -1.68", "Ga1 | 0.97 -2.45 1.24 | -0.04 0.10 -0.01 | 0.01 0.02 | 1.69 1.68"]}, "curves_in_HSE06": {"columns": "x | Q in u½Å | the cell's energy in eV above its own minimum, of Be_Ga–Fe_Ga(0) | of Be_Ga–Fe_Ga(-1). Brackets mark a point that the curve leaves out, as one charge's electrons are changing their state there or before it, and a dash one that wasn't obtained.", "points": ["-1.70 | -4.03 | 2.599 | 4.583", "-1.27 | -3.01 | 1.405 | 3.218", "-0.86 | -2.04 | 0.617 | 2.191", "-0.50 | -1.20 | 0.199 | 1.491", "0.00 | 0.00 | 0.000 | 0.756", "0.25 | 0.59 | 0.038 | 0.480", "0.50 | 1.19 | 0.126 | 0.251", "0.75 | 1.78 | 0.228 | 0.077", "1.00 | 2.38 | (0.317) | 0.000", "1.36 | 3.23 | (0.696) | 0.311", "1.48 | 3.51 | (1.024) | 0.637", "1.64 | 3.90 | – | 1.476", "1.78 | 4.23 | – | 2.694"]}, "host_crystal": {"primitive_cell_Å": ["3.1839 0.0000 0.0000", "-1.5920 2.7574 0.0000", "0.0000 0.0000 5.1846"], "supercell_matrix": [[3, -1, 1], [-2, -3, 2], [1, -2, -2]], "nearest_image_Å": 12.6, "means_over_directions_in_r²SCAN": {"optical_permittivity": 5.43, "static_permittivity": 9.95, "mean_longitudinal_optical_phonon_meV": 91}, "masses_of_one_band_and_valley_in_HSE06": {"electron": {"density_of_states": 0.2, "harmonic_mean": 0.2}, "hole": {"density_of_states": 1.4, "harmonic_mean": 0.51}}}, "notes_on_the_results": {"notes_with_values_in_HSE06_unless_they_name_another_method": ["Be_Ga–Fe_Ga(0) has opposed moments, and may be a broken-symmetry stand-in for its true spin state.", "In DD-r²SCAN and HISS the carrier changes its orbital on the defect between the minima. The curves keep to one orbital, so barriers beyond that change are less sure.", "In HISS the bound on the electron's barrier holds only on this straight line. Two parabolas with the mean relaxation energy would cross at under half that height, so a bent path may be far lower."]}, "run_times": ["HSE06 relaxation and search for lower electronic states in our DFT code, 3 runs (156 atoms): 26 to 40 s each on one H100.", "HSE06 in our DFT code: both charges' relaxations, the points of both curves, and the searches for lower electronic states (156 atoms): 275 s on one H100.", "HSE06 relaxation of the perfect supercell, and band edges in the primitive cell, in our DFT code (156 atoms): 19 s on one H200.", "HSE06 electron–phonon couplings with the band edges in our DFT code (156 atoms): 174 s on one H100.", "DD-r²SCAN in our DFT code: both charges' relaxations, the points of both curves, and the searches for lower electronic states (156 atoms): 360 s on one H100.", "DD-r²SCAN relaxation of the perfect supercell, and band edges in the primitive cell, in our DFT code (156 atoms): 17 s on one H200.", "HISS in our DFT code: both charges' relaxations, the points of both curves, and the searches for lower electronic states (156 atoms): 333 s on one H100.", "HISS relaxation of the perfect supercell, and band edges in the primitive cell, in our DFT code (156 atoms): 28 s on one H200.", "r²SCAN in our DFT code: both charges' relaxations, the points of both curves, and the searches for lower electronic states (156 atoms): 1,476 s on 32 vCPUs (AMD EPYC 9755).", "r²SCAN relaxation of the perfect supercell, and band edges in the primitive cell, in our DFT code (156 atoms): 12 s on one H200."]}